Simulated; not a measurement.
{"formula": "CuMn(PO4)2", "space_group": "P1", "property": "altermagnetism and spin splitting", "method": {"name": "r²SCAN+U (U = 3 eV on Cu and 1.7 eV on Mn)", "program": "dft", "known_error": "Its classing of a given order agreed with a second analysis for all 137 antiferromagnets in our tests, so it is as sure as the calculated order and structure."}, "notes": ["The remaining notes are on the crystal's structure and ground state.", "In our tests on ten oxides and oxychlorides of divalent Cu, the gap in r²SCAN with a U missed measured ones by 0.4 eV on average, and was from 1.0 too narrow to 0.4 too wide.", "r²SCAN+U can choose the wrong magnetic order, or give one to a crystal that really has none.", "Where Cu is beyond divalent, the gap and the moments can be false: r²SCAN with a U gave both to LaCuO₃, whose films are paramagnetic metals (Wang et al., arXiv:2504.07369, 2025).", "With a U, an order of the d orbitals can distort a crystal far more than it really does."], "caution": "The crystal's structure or ground state is in some doubt; see the notes after the results.", "values": {"is_altermagnet": false, "largest_spin_moment_within_a_sphere_μB": 2.58}, "structure": {"cell": {"a": 8.148, "b": 8.249, "c": 8.369, "alpha": 118.14, "beta": 91.77, "gamma": 118.62}, "sites": [["Cu", "1a", 0, 0, 0], ["Cu", "1a", 0.1312, 0.7069, 0.8477], ["Cu", "1a", 0.4979, 0.9973, 0.4962], ["Mn", "1a", 0.3546, 0.2862, 0.647], ["Mn", "1a", 0.6398, 0.7148, 0.3585], ["Mn", "1a", 0.853, 0.2817, 0.1427], ["P", "1a", 0.0421, 0.7865, 0.5313], ["P", "1a", 0.2416, 0.4838, 0.0335], ["P", "1a", 0.4629, 0.2258, 0.2606], ["P", "1a", 0.5367, 0.7972, 0.7551], ["P", "1a", 0.7482, 0.5165, 0.9701], ["P", "1a", 0.9375, 0.2097, 0.462], ["O", "1a", 0.0106, 0.5716, 0.3661], ["O", "1a", 0.033, 0.8031, 0.7181], ["O", "1a", 0.0602, 0.2924, 0.0347], ["O", "1a", 0.1108, 0.1967, 0.5122], ["O", "1a", 0.2059, 0.6322, 0.0079], ["O", "1a", 0.256, 0.9769, 0.5646], ["O", "1a", 0.2711, 0.0946, 0.1027], ["O", "1a", 0.2984, 0.35, 0.8732], ["O", "1a", 0.3828, 0.8407, 0.8055], ["O", "1a", 0.3886, 0.6288, 0.2404], ["O", "1a", 0.4325, 0.1694, 0.4169], ["O", "1a", 0.4863, 0.5679, 0.6938], ["O", "1a", 0.5587, 0.475, 0.3692], ["O", "1a", 0.5792, 0.8417, 0.5925], ["O", "1a", 0.5906, 0.3441, 0.7656], ["O", "1a", 0.6141, 0.1749, 0.189], ["O", "1a", 0.6587, 0.6055, 0.1177], ["O", "1a", 0.725, 0.9988, 0.4052], ["O", "1a", 0.7369, 0.9641, 0.928], ["O", "1a", 0.8024, 0.3751, 0.9963], ["O", "1a", 0.8982, 0.8343, 0.4769], ["O", "1a", 0.9195, 0.7131, 0.977], ["O", "1a", 0.9345, 0.3977, 0.6119], ["O", "1a", 0.9487, 0.1951, 0.271]], "relaxed_in": "r²SCAN+U (U = 3 eV on Cu and 1.7 eV on Mn)", "starting_structure": "a calculated one from the Alexandria database"}, "ground_state": {"method": "r²SCAN+U", "program": "dft", "energy_above_hull_meV_per_atom": 70, "magnetic_order": "antiferromagnetic"}, "notes_on_the_results": {"notes": ["In the calculated order, spins are parallel out to 4.35 Å, and opposed in all of the Mn2–Mn3 pairs at 4.37 Å and in all of the Cu3–Mn3 pairs at 4.82 Å. An element's sites are numbered as they come in the structure. The real crystal's pattern can be another.", "It isn't an altermagnet, since a translation takes one spin's atoms to the other's, which makes the two spins' bands the same at every k-point. None of the orders that were searched is one.", "The remaining notes are on the crystal's structure and ground state.", "The crystal's relaxation began in space group R3 with 36 atoms in the primitive cell, and didn't keep that symmetry.", "Another structure of this formula, one from the Materials Project in space group P2_1/m, lies 18 meV per atom below the crystal."]}}